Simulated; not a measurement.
{"formula": "PdGa2", "space_group": "Fm-3m", "property": "orbital make-up of the electronic states", "method": {"name": "r²SCAN, with Löwdin's projections of the states", "program": "our DFT code", "known_error": "In our tests on 61 crystals, our DFT code and VASP agreed within 0.05 eV on a centre and 1 point on a share nine times in ten, but another choice of orbitals often changes a share by 10 to 60% of itself, and typically moves a centre by 0.1 eV, or by 0.3 for an early metal's d and 0.7 for a metal's p."}, "notes": ["Our DFT code projects the states on free atoms' orbitals, made orthogonal by Löwdin's method, and our own script averages over energy, so counts and shares are approximate.", "A shell's centre is the mean energy of the middle 80% of its filled states, over all its element's atoms, and its marks are the means around their 10% and 90% points. Its count includes its share of the bonds, so a formally empty shell has one too.", "Energies are from the Fermi level, and states are counted down to −12 eV, or −17 for Ga 4s and Ga 4p. A shell may have gaps between its marks, so its centre is a mean and needn't be a level. Weight in a distant band can pull a mark far out, and the centre too.", "Densities of states are of both spins, and are converged to about 5%, except beside narrow peaks and in dips. Those at the Fermi level are averaged over about 0.1 eV, so beside a steep edge they take in its tail.", "The rest of the states lies in shells that aren't named, such as most elements' outer s, or in no orbital, as between the atoms. Most metals' empty p shells aren't projected on, so their neighbours' counts and shares take in part of that weight."], "caution": "The crystal's structure or ground state is in some doubt; see the notes after the results.", "structure": {"cell": {"a": 5.92}, "sites": [["Pd", "4a", 0, 0, 0], ["Ga", "8c", 0.25, 0.25, 0.25]], "relaxed_in": "r²SCAN", "starting_structure": "a calculated one, made by putting other elements into a structure from the Materials Project or the Crystallography Open Database and relaxing it with the learned potential PET-OMat"}, "values": {"filled_shells": {"Pd 4d": {"electrons_per_atom": 9.2, "centre_eV": -3.93, "lower_mark_eV": -5.7, "upper_mark_eV": -2.5}, "Ga 4s": {"electrons_per_atom": 1.1, "centre_eV": -6.54, "lower_mark_eV": -9.3, "upper_mark_eV": -1.5}, "Ga 4p": {"electrons_per_atom": 1.9, "centre_eV": -3.57, "lower_mark_eV": -7.9, "upper_mark_eV": -0.5}}, "states_at_the_fermi_level_per_eV_per_atom": 0.35, "mean_states_per_eV_per_atom_in_ranges_from_the_fermi_level": {"−1.5 to 0 eV": 0.39, "−0.3 to 0 eV": 0.37, "0 to 0.3 eV": 0.35, "0 to 1.5 eV": 0.31}, "shares_at_the_fermi_level_percent": {"Ga 4p": 64, "Pd 4d": 17, "Ga 4s": 14, "the rest": 5}, "states_at_the_fermi_level_per_eV_per_atom_of_its_element": {"Pd 4d": 0.18, "Ga 4s": 0.075, "Ga 4p": 0.33}}, "ground_state": {"method": "r²SCAN", "program": "our DFT code", "energy_above_hull_meV_per_atom": 20, "magnetic_order": "none"}, "notes_on_the_results": {"notes": ["Within 1.5 eV of the Fermi level the density of states, per eV and atom and averaged over about 0.1 eV, is highest (0.44) at −1.10 eV. Within 1.5 eV of the Fermi level it is lowest (0.25) at +1.05 eV.", "The remaining notes are on the crystal's structure and ground state.", "Learned potentials relaxed some other structures of this formula and put them higher, and DFT didn't calculate them, so one may still be lower."]}, "run_times": {"this_property": ["Our DFT code, r²SCAN single point with density of states (3 atoms, 10×10×10 k-mesh, 19×19×19 k-mesh for the density of states): 7 s on 4 vCPUs (AMD EPYC)."]}}